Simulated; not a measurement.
{"fragment": "Al(CH3)2", "formula": "AlC2H6", "covered_by": "Br*, 10 in the cell, or 7.3 a nm²", "face": "γ-TiAl(110)", "about": "Part of a network of reactions for the thermal atomic layer deposition of TiAl on itself. The slab was cut from the crystal at rev-vdW-DF2's lattice (a = 2.808, c = 4.064 Å), and is 8.4 Å thick, with its lowest 57% of atoms held and Al outermost. Its indices are those of the usual four-atom cell, whose a is √2 times that one. In rev-vdW-DF2 it had the lowest surface energy, by only 1 to 3%, of 8 endings of 5 low-index faces that aren't polar, each in its smallest cell, at chemical potentials midway between those of the film's equilibria with its two neighbouring solids. In rev-vdW-DF2's tests of this slab with Cl, CO and an adatom, a finer k-mesh than the energies' moved an energy of adsorption by up to 0.02 eV (1.3%), a wider cell (where the site was the same) by 0.02 eV (1.4%), and more held layers by 0.09 eV (6.0%), where the percentages are of those energies' mean size. The film is taken to be this form of the crystal, though it may grow in another, or be amorphous. The clean slab has no moment in rev-vdW-DF2, but r²SCAN+rVV10 has a magnetic state that is 5 meV an atom lower, which isn't used.", "method": "Plane-wave PAW DFT in our DFT code. rev-vdW-DF2 made the structures and vibrations, from starts that learned potentials proposed, and r²SCAN+rVV10, optB88-vdW and RPBE are single points on those structures. optB88-vdW is close kin to rev-vdW-DF2, so their agreement shows little. RPBE has no dispersion, so it binds large fragments too weakly, to the slab and to each other. A star marks what is adsorbed. Energies are electronic, with no zero-point energy unless they say so. PET-MAD ran with D3 dispersion. The slab is Al48Ti36, with its lowest 48 atoms held, in a cell of 1.37 nm² by 27.5 Å, with a dipole correction. Its k-mesh is 2×2 shifted for structures and 3×3 for energies, which are extrapolated from a Gaussian smearing of 0.2 eV. Each energy had a search for lower electronic states. rev-vdW-DF2's also tested for a magnet, and the other methods have spin only where it found one. In a bond or a structure the slab's atoms are marked (s) and the layer's (l), and z is from the slab's highest atom under the layer alone. Atoms count as bonded within 1.22 times the sum of their covalent radii plus 0.1 Å, and hollows of different stacking aren't told apart. Wavenumbers are with the slab held still, so by the reduced mass the stretch of a bond to one of its atoms is too low, by up to about half where that atom is much the lighter. The layer is held still too, so the stretch of a heavy atom's bond to one of its light atoms can be several times too low. The layer's copies are spectators, and whatever the equation names is added to them. Every structure has that same count, which stay whole on the slab but are arranged anew, and its energy is taken against the layer alone, as its own search arranged it, which needn't be the lowest way. What is added can squeeze the spectators into the rest of a small cell, which can cost more than on a wide face at this coverage. Only a metal atom that is added, bare or in a complex, may bond to spectators, and not if one of its ligands is their like. Any other bond to one counts as another species, and so as another step. Whether such a layer would form, or last at a process's temperature, isn't tested here.", "the_layer_alone_in_rev-vdW-DF2": {"copies_by_their_bonds": {"Br to 2 Al": 4, "Br to 1 Al": 3, "Br to 1 Al and 2 Ti": 2, "Br to 1 Al and 1 Ti": 1}, "it_rebuilds_the_face": "It moves atoms of the slab by up to about 1.3 Å."}, "known_errors": ["Against 9 binding energies of H, O and small molecules on Ru, Rh and Ir, derived from measurements, the mean absolute error was 0.33 eV (29% of the mean size) in rev-vdW-DF2, 0.49 (43%) in r²SCAN+rVV10, 0.33 (29%) in optB88-vdW and 0.29 (25%) in RPBE. In rev-vdW-DF2, all of them were too strong. RPBE's error is mostly that of NH₃ and two alkanes, which it binds too weakly or not at all. In rev-vdW-DF2, 7 differences between them of over 0.2 eV (0.61 on average) were 25% off, and 100% had the right sign. So rev-vdW-DF2 missed our pass mark (0.2 eV and 25%, with differences under 50% off and 85% right in sign). Trends between faces are barely tested. No measured case had a halogen, a precursor or a large ligand, or was on Mo or a compound.", "In all 26 whole reactions that were checked against tabulated enthalpies (of metal halides, carbonyls and RuO₄), all four methods put the way from the gaseous precursor to the film too far uphill, by a mean 1.6 to 1.9 eV a molecule (47% to 57% of the mean size). Their spread doesn't show this error, and how it's shared among the steps is unknown.", "That check is of clean faces. Among spectators only two values were checked, water's binding among O on Ru and CO's barrier to burning among O on Rh (with 0.44 of a layer, against the measured 0.5), and the mean absolute error was 0.18 eV (20% of the mean size) in rev-vdW-DF2, 0.33 (37%) in r²SCAN+rVV10, 0.18 (21%) in optB88-vdW and 0.27 (30%) in RPBE. These are too few for a pass.", "A lower arrangement may exist. A fragment that is no step's reactant has seldom had such a start.", "Of 161 random states and tops on covered faces, a search twice as long from another seed found one lower by over 0.1 eV for 29 (18%), by 1.12 eV at most, and only a higher one for 25. It found one for 1 of the 2 that had none.", "In 14 random cases with no spin in the narrower cells, VASP's r²SCAN+rVV10 gave the saddles' heights over their two ends within 0.008 eV of this program's on average (1.0% of their mean size), and 0.04 eV at worst."], "search": "The learned potential PET-MAD relaxed 124 starts, and then 80 changes to the lowest. Some were set aside, as one of the slab's atoms left its site (23 starts); a spectator rose out of contact with the slab (2 starts); it broke up (1 start). Another learned potential relaxed the lowest again. DFT relaxed 5 of the proposed structures.", "reaction": "Al(solid) + 2 CH4(g) → Al(CH3)2* + H2(g)", "its_energy_eV": {"covered": {"rev-vdW-DF2": 0.21, "r²SCAN+rVV10": 0.25, "optB88-vdW": -0.02, "RPBE": 0.78, "range": "0.80 eV, 254% of their mean size (0.27 eV without RPBE)", "signs": "too near zero to tell"}}, "in_rev-vdW-DF2": {"bonded": "it lies clear of the slab; Al to a spectator's Br (×2)", "bonds_to_the_slab_Å": "none, and the nearest contact is 4.17 Å", "own_bonds_Å": {"Al1–C2": 1.95, "C2–H3": 1.1, "C2–H4": 1.1, "C2–H5": 1.1, "Al1–C6": 1.95, "C6–H7": 1.1, "C6–H8": 1.1, "C6–H9": 1.1}, "bader_charge_e": 0.81, "bader_charges_e": {"Al1": 2.24, "C2": -0.73, "H3": 0.01, "H4": 0.01, "H5": 0.01, "C6": -0.72, "H7": 0.01, "H8": 0.0, "H9": 0.0}, "work_function_eV": {"the_layer_alone": 5.49, "with_it": 4.94}, "wavenumbers_cm-1": "42 89 97 112 121 126 136 209 223 561 593 618 676 706 709 1188 1193 1393 1394 1400 1406 2932 2935 2998 3004 3017 3020", "to_the_nearest_spectators_Å": ["Al1–Br(l) 2.51", "Al1–Br(l) 2.51", "H3–Br(l) 3.11"], "structure_Å": "Al1 0.00 0.00 3.76; C2 -1.94 0.00 3.91; H3 -2.47 0.00 2.95; H4 -2.28 -0.90 4.46; H5 -2.29 0.88 4.47; C6 1.34 0.00 5.18; H7 2.36 0.00 4.77; H8 1.23 0.89 5.82; H9 1.23 -0.89 5.82; Br(l) 0.64 1.96 2.32; Br(l) 0.65 -1.95 2.31; Br(l) -2.32 1.63 0.30"}, "notes": ["So that value says nothing of the layer's effect, and isn't given."], "notes_on_the_results": {"doubts": ["Al(CH3)2*, with the layer, moves an atom of the slab by about 1.31 Å, so it doesn't simply lie on the face as that was cut."]}, "run_times": ["a search for a fragment's layers with the learned potential PET-MAD (104 atoms): 5,865 s on 16 vCPUs (AMD EPYC).", "anneals by molecular dynamics, and relaxations with a learned potential, and not DFT (94 atoms): 144 s on one shared H100.", "relaxations with a learned potential, and not DFT, 2 runs (94 to 103 atoms): 2 to 5 s each on one shared H100.", "rev-vdW-DF2 relaxation of a slab in our DFT code, 10 runs (94 to 103 atoms): 99 to 311 s each on 16 vCPUs (AMD EPYC, Intel Xeon).", "rev-vdW-DF2 single point on a slab in our DFT code, with a search for lower electronic states, 6 runs (94 to 103 atoms): 20 to 839 s each on 16 vCPUs (AMD EPYC, Intel Xeon).", "a search for a fragment's poses with the learned potential PET-MAD (93 atoms): 303 s on 16 vCPUs (AMD EPYC).", "a search for a fragment's poses among spectators with the learned potential PET-MAD (103 atoms): 1,010 s on 16 vCPUs (AMD EPYC).", "r²SCAN+rVV10 single point on a slab in our DFT code, with a search for lower electronic states, 3 runs (94 to 103 atoms): 213 to 263 s each on 16 vCPUs (AMD EPYC, Intel Xeon).", "optB88-vdW single point on a slab in our DFT code, with a search for lower electronic states, 3 runs (94 to 103 atoms): 56 to 96 s each on 16 vCPUs (AMD EPYC, Intel Xeon).", "RPBE single point on a slab in our DFT code, with a search for lower electronic states, 3 runs (94 to 103 atoms): 42 to 57 s each on 16 vCPUs (AMD EPYC, Intel Xeon).", "rev-vdW-DF2 force constants of an adsorbate by finite differences in our DFT code, 2 runs (103 atoms): 640 to 2,034 s each on 16 vCPUs (Intel Xeon)."]}